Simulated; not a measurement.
{"formula": "Ti4Ga5Al", "space_group": "P4/m", "property": "orbital make-up of the electronic states", "method": {"name": "r²SCAN, with Löwdin's projections of the states", "program": "our DFT code", "known_error": "In our tests on 61 crystals, our DFT code and VASP agreed within 0.05 eV on a centre and 1 point on a share nine times in ten, but another choice of orbitals often changes a share by 10 to 60% of itself, and typically moves a centre by 0.1 eV, or by 0.3 for an early metal's d and 0.7 for a metal's p."}, "notes": ["Our DFT code projects the states on free atoms' orbitals, made orthogonal by Löwdin's method, and our own script averages over energy, so counts and shares are approximate.", "A shell's centre is the mean energy of the middle 80% of its filled states, over all its element's atoms, and its marks are the means around their 10% and 90% points. Its count includes its share of the bonds, so a formally empty shell has one too.", "Energies are from the Fermi level, and states are counted down to −17 eV. A shell may have gaps between its marks, so its centre is a mean and needn't be a level. Weight in a distant band can pull a mark far out, and the centre too.", "Densities of states are of both spins, and are converged to about 5%, except beside narrow peaks and in dips. Those at the Fermi level are averaged over about 0.1 eV, so beside a steep edge they take in its tail.", "The rest of the states lies in shells that aren't named, such as most elements' outer s, or in no orbital, as between the atoms. Most metals' empty p shells aren't projected on, so their neighbours' counts and shares take in part of that weight."], "structure": {"cell": {"a": 6.244, "c": 3.957}, "sites": [["Ti", "4j", 0.1223, 0.3025, 0], ["Ga", "1b", 0, 0, 0.5], ["Ga", "4k", 0.1872, 0.6022, 0.5], ["Al", "1c", 0.5, 0.5, 0]], "relaxed_in": "r²SCAN", "starting_structure": "a calculated one from the Open Quantum Materials Database"}, "values": {"filled_shells": {"Ti 3d": {"electrons_per_atom": 3.0, "centre_eV": -1.58, "lower_mark_eV": -4.8, "upper_mark_eV": -0.3}, "Ga 4s": {"electrons_per_atom": 1.1, "centre_eV": -6.95, "lower_mark_eV": -9.9, "upper_mark_eV": -3.1}, "Ga 4p": {"electrons_per_atom": 2.3, "centre_eV": -3.51, "lower_mark_eV": -8.0, "upper_mark_eV": -1.1}, "Al 3p": {"electrons_per_atom": 2.0, "centre_eV": -4.29, "lower_mark_eV": -9.0, "upper_mark_eV": -1.2}}, "states_at_the_fermi_level_per_eV_per_atom": 0.55, "mean_states_per_eV_per_atom_in_ranges_from_the_fermi_level": {"−1.5 to 0 eV": 0.61, "−0.3 to 0 eV": 0.52, "0 to 0.3 eV": 0.46, "0 to 1.5 eV": 0.59}, "shares_at_the_fermi_level_percent": {"Ti 3d": 77, "Ga 4p": 12, "Al 3p": 4, "Ga 4s": 2, "the rest": 5}, "states_at_the_fermi_level_per_eV_per_atom_of_its_element": {"Ti 3d": 1.05, "Ga 4s": 0.021, "Ga 4p": 0.14, "Al 3p": 0.19}}, "ground_state": {"method": "r²SCAN", "program": "our DFT code", "energy_above_hull_meV_per_atom": 8, "magnetic_order": "none"}, "notes_on_the_results": {"notes": ["Within 1.5 eV of the Fermi level the density of states, per eV and atom and averaged over about 0.1 eV, is highest (1.06) at the upper end of that range. Within 1.5 eV of the Fermi level it is lowest (0.37) at +0.45 eV.", "The remaining notes are on the crystal's structure and ground state.", "The crystal lies 8 meV per atom above another structure of this formula, one from OQMD in space group P4/m too but with its atoms arranged differently."]}, "run_times": {"this_property": ["Our DFT code, r²SCAN single point with density of states (10 atoms, 324 k-points, 2,057-point k-mesh for the density of states): 18 s on 16 vCPUs (AMD EPYC)."]}}